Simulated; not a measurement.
{"formula": "NiMnF6", "space_group": "R-3", "property": "electric field gradients and quadrupole couplings", "method": {"name": "r²SCAN+U (U = 2.4 eV on Ni and 1.7 eV on Mn)", "program": "our DFT code", "known_error": "In our tests on 74 crystals, none a known magnet or with a U, 83 quadrupole couplings lay typically 10% from the measured ones, but small ones can be far off, and in four salts with nearly degenerate d orbitals Fe's Mössbauer splittings were mostly 1.6 to 3 times too large."}, "notes": ["The gradients are for atoms at rest. Vzz is the tensor's principal value of largest size. A coupling is the size of eQVzz/h, for the isotope's tabulated quadrupole moment Q (Stone, IAEA, INDC(NDS)-0833, 2021).", "The gradient at Ni is less sure than the known error says. In our repeats of gradients over 0.3 × 10²¹ V/m² that passed our other checks, our DFT code's and VASP's sizes differed by over a quarter at 17 of 48 sites of Ni and 12 of 44 of Ir, against 4% of all others.", "The gradients are those of the magnetic state, whose order, uneven filling of the orbitals or slight distortion can give a site a gradient or an asymmetry that the structure's symmetry forbids. Where it makes a site's atoms differ, the largest is given. An NQR line leaves out the hyperfine field of that order, which would split it.", "The remaining notes are on the crystal's structure and ground state.", "In our tests on five chlorides and bromides, the gap in r²SCAN with a U was up to 1.5 eV too narrow. We have tested no fluoride, whose gap may be several eV too narrow.", "r²SCAN+U can choose the wrong magnetic order, or give one to a crystal that really has none."], "values": {"sites": {"Ni": {"Vzz_1e21_V_per_m2": -0.31, "asymmetry": 0.0, "isotope": "61Ni", "quadrupole_coupling_size_MHz": 1.23, "highest_NQR_line_MHz": 0.613}, "Mn": {"Vzz_1e21_V_per_m2": -0.36, "asymmetry": 0.0, "Vzz_axis": "along c", "isotope": "55Mn", "quadrupole_coupling_size_MHz": 2.84, "highest_NQR_line_MHz": 0.853}, "F": {"Vzz_1e21_V_per_m2": 16.3, "asymmetry": 0.22}}}, "structure": {"cell": {"a": 4.905, "c": 13.206}, "sites": [["Ni", "3a", 0, 0, 0], ["Mn", "3b", 0, 0, 0.5], ["F", "18f", 0.0185, 0.3796, 0.2462]], "relaxed_in": "r²SCAN+U (U = 2.4 eV on Ni and 1.7 eV on Mn)", "starting_structure": "a calculated one from the Materials Cloud three-dimensional crystals database, as copied in the data set Massive Atomic Diversity"}, "ground_state": {"method": "r²SCAN+U", "program": "our DFT code", "energy_above_hull_meV_per_atom": 0, "magnetic_order": "ferromagnetic"}, "notes_on_the_results": {"notes": ["By Löwdin's projections, Mn's d orbitals hold 4.73 electrons, and dxy + dx²−y² − (dxz + dyz)/2 − dz² is −0.01, with z along the axis of Vzz. These counts move charge from anions to cations, so they compare only between sites with like neighbours, and to about 0.03 electron. A positive imbalance makes Vzz more positive, but uneven p orbitals, which aren't counted, often outweigh it."]}, "run_times": {"this_property": ["Our DFT code, r²SCAN+U single point with electric field gradients (8 atoms, 8×8×8 k-mesh, spin-polarised): 45 s on 4 vCPUs (AMD EPYC).", "Our DFT code, r²SCAN+U single point (8 atoms, 8×8×8 k-mesh, spin-polarised): 55 s on 4 vCPUs (AMD EPYC).", "Together these used 6.7 vCPU-minutes."]}}